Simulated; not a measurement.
{"formula": "Bi4V2O11", "space_group": "P-1", "property": "point defect", "of": {"defect": "interstitial V"}, "method": {"name": "r²SCAN supercell at one k-point, searched from several starting structures in PBEsol, relaxed in VASP, given its energies by single points in our DFT code, corrected for its size, and set against HSE06's band edges", "program": "VASP 6.6.1 for the supercells' structures, with our DFT code for their energies, our DFT code for the band edges and the permittivity, and pydefect 0.10.1 for the correction", "known_error": "This sort of defect wasn't checked systematically, but donors' levels deeper than 0.1 eV were 0.4 eV from measured ones on average, and anion vacancies' 0.6 eV; formation energies were 0.5 eV off for Schottky and Frenkel pairs, nearly all in halides, and a like calculation of neutral oxygen vacancies was 0.8 eV off. All those tests but the oxygen vacancies' had VASP's energies for the supercells, and not our DFT code's. The cells weren't relaxed again in our DFT code, which would usually change the energies only slightly. A capture's relaxation and emission peak are more sensitive to that."}, "notes": ["Charges from +5 to +1 were calculated, in a supercell of 68 atoms whose images lie 10.1 Å apart. There, at one mean-value k-point, away from Γ, VASP relaxed 27 defect structures with PBEsol, and then, with r²SCAN, the best at each charge that the defect held. A relaxation stops, often at its first step in the second functional, once it is predicted to gain under 4 meV more in the first or 8 meV in the second, and that gain is counted. One that runs out of steps may have up to 50 meV left. The size correction (after Kumagai and Oba) uses a static permittivity of 26 to 53 by axis."], "caution": "Some of these results are doubtful; see the notes after them.", "structure": {"cell": {"a": 5.675, "b": 5.665, "c": 8.167, "alpha": 72.41, "beta": 86.84, "gamma": 85.68}, "sites": [["Bi", "2i", 0.2508, 0.4685, 0.6642], ["Bi", "2i", 0.2617, 0.085, 0.346], ["V", "2i", 0.2283, 0.7528, 0.0264], ["O", "1a", 0, 0, 0], ["O", "2i", 0.0168, 0.7629, 0.4939], ["O", "2i", 0.1142, 0.4876, 0.1516], ["O", "2i", 0.3386, 0.7291, 0.8324], ["O", "2i", 0.4376, 0.8053, 0.1438], ["O", "2i", 0.4877, 0.2574, 0.4879]], "relaxed_in": "r²SCAN", "starting_structure": "a calculated one from the Alexandria database"}, "values": {"host_band_gap_eV": 3.3, "stable_charges": [5, 4, 3, 1], "further_charges_may_be_stable": true, "transition_levels": [{"charges": "+5/+4", "above_valence_band_eV": 2.29, "below_conduction_band_eV": 1.01}, {"charges": "+4/+3", "above_valence_band_eV": 2.32, "below_conduction_band_eV": 0.99}, {"charges": "+3/+1", "above_valence_band_eV": 2.35, "below_conduction_band_eV": 0.95}], "formation_energy_with_fermi_level_at_valence_band_top_eV": {"+5": -6.89, "+4": -4.6, "+3": -2.29, "+2": 0.29, "+1": 2.42}, "formation_energy_with_fermi_level_in_mid_gap_eV": 1.36, "growth_for_these_energies": {"favours_the_defect": "most", "chemical_potentials_from_elements_at_0_K_eV": {"V": -5.2}, "in_equilibrium_with": ["solid BiVO₄ from the Materials Project", "solid Bi₂₄V₂O₄₁ from the Materials Project", "solid Bi₆V₃O₁₆ from the Materials Project"]}, "opposite_growth": {"chemical_potentials_from_elements_at_0_K_eV": {"V": -6.7}, "in_equilibrium_with": ["O₂ gas at 1000 K and 1 bar", "solid BiVO₄ from the Materials Project", "solid Bi₂₄V₂O₄₁ from the Materials Project"], "adds_to_formation_energy_eV": 1.5}, "unpaired_electrons": {"+5": 0, "+4": 1, "+3": null, "+1": null}, "capture_of_a_carrier": {"charge_before": 4, "captures": "hole", "zero_phonon_line_eV": 2.29, "relaxation_energy_eV": 0.73, "mean_phonon_energy_meV": 76, "huang_rhys_factor": 9.6, "classical_barrier_to_nonradiative_capture_eV": 0.84, "emission_peak_if_radiative_eV": 1.56, "emission_width_at_300_K_eV": 0.58}}, "ground_state": {"method": "r²SCAN", "program": "our DFT code", "energy_above_hull_meV_per_atom": 11, "magnetic_order": "none"}, "notes_on_the_results": {"notes": ["Aligned by the mean electrostatic potential, HSE06's valence-band top lies 0.46 eV below r²SCAN's, and its conduction-band bottom 0.39 eV above r²SCAN's, whose gap is 2.45 eV with the supercell's settings. These values leave out spin–orbit coupling, which narrows the ground state's gap by 0.08 eV. Unless it is said below, a deep level stays put while those edges move, so its depth changes by that edge's shift.", "The formation energies and levels are from single points in our DFT code with r²SCAN, at the same k-point, on the structures that VASP relaxed: the perfect cell's and the defect's at charges of +5, +4, +3, +2 and +1. The elements' energies are our DFT code's too, as the chemical potentials are. The structures, the spins, the orbitals that decide which states count, the band masses and the relaxation that follows a capture are VASP's. So are r²SCAN's own gap and band edges above, and the energy by which the perfect crystal traps a carrier, which therefore compares only roughly with the energies here.", "The level (+3/+1) takes more than one electron at once (negative U), and there the charge +2 lies 0.22 eV higher. It isn't known whether the defect can turn negative.", "At a charge of +3, it has 4 O at 1.72 to 2.07 Å, and one Bi atom has moved 1.2 Å away from it. At a charge of +4, with one unpaired electron and 78% of the atoms' spin on two V, it has 4 O at 1.71 to 1.81 Å, and one O atom has moved 1.6 Å off its site. At a charge of +1, with four unpaired electrons and 88% of the atoms' spin on three V, it has 5 O at 1.80 to 2.13 Å. At a charge of +5, it has 4 O at 1.68 to 1.83 Å, and one O atom has moved 1.6 Å off its site.", "A known phase that wasn't calculated might rule that growth out. From its element at 0 K, whatever else that would form, it costs 5.20 eV less.", "At a charge of +4 the defect can capture a hole from the valence-band top, which frees 2.29 eV. The atoms then move, by 2.9 amu^½ Å in mass-weighted distance, and give 0.73 eV to phonons, so the emission peaks at 1.56 eV. Of that relaxation, 0.35 eV is the correction for the cell's size, mostly for the ions' polarisation beyond it. The motion and its forces are only those within the cell. By the forces that set off that motion, the phonons' mean energy is 76 meV, and so the Huang–Rhys factor is 9.6. That makes the band 0.55 eV wide at half its height in the cold, and 0.58 eV at 300 K. The two states' parabolas cross 0.84 eV up, which is the classical barrier to capture without light. Any error in HSE06's gap passes into these energies. Stiff modes rule the phonons' mean energy, so the Huang–Rhys factor is a lower bound. This isn't the light of a transition within V's own d or f shells, which wasn't calculated. The hole is taken from its band's edge, though by this method it first traps itself in this crystal, by 0.36 eV, which would lower the zero-phonon line by as much. In our tests in GaN, this method's emission peaks were 0.15 to 0.9 eV too low.", "At a charge of +5 at least one starting structure didn't settle, or rearranged the whole cell, and is left out. Where V has a partly filled d or f shell, its levels are less sure, since r²SCAN misplaces such a shell. The spin isn't settled, since with two unpaired electrons the charge of +3 lies only about 0.05 eV higher than with none; and with two unpaired electrons the charge of +1 lies only about 0.01 eV higher than with four. At a charge of +5 the correction for the cell's size is 1.3 eV. It takes the charge as a point, and hasn't been tested here at so high a charge, so what rests on that state is less sure than usual.", "No charge more negative than +1 was calculated. The defect may rearrange again to take more carriers, so which of those are stable isn't known.", "These numbers aren't settled, and are only for information. With the Fermi level at the valence-band top, the formation energy came out at 5.71 eV or less at a charge of 0. A bound isn't a run's energy, but that of the next charge with a weakly bound carrier added.", "O₂ is taken as no richer than at 1000 K and 1 bar, and all else is at 0 K. With the Fermi level less than 1.38 eV above the valence-band top its energy is below zero, so it would form until it had pushed the Fermi level back.", "The charge +4 is stable by only 0.01 eV, which is within this method's error, so it may not be stable at all. Only its likeliest places were calculated, so a lower one may have been missed. Only the nearest neighbours are listed, so longer bonds may be left out. In such a compound of Bi and V, HSE06's gap may be too wide as well as too narrow, and the levels' depths err with it. The edges' error also passes into the formation energies of charged states, and of those with a shallow or localised carrier.", "The remaining notes are on the crystal's structure and ground state.", "Such an estimate is often off by about 10 meV per atom. The estimate rests on a structure that a learned potential relaxed, and DFT didn't.", "Another structure of this formula, one from the Materials Project in space group P2_1/c, lies 5 meV per atom below the crystal.", "Without spin–orbit coupling, a wide gap in r²SCAN of an oxide of Bi is typically within about 10% of the measured edge of absorption."]}, "run_times": {"this_property": ["Our DFT code, r²SCAN single point (17 atoms, 48 k-points): 12 s on 4 vCPUs (AMD EPYC).", "Our DFT code, HSE06 single point with band energies (17 atoms, 48 k-points, bands at 2 k-points): 2.3 min on 16 vCPUs (AMD EPYC).", "Our DFT code, r²SCAN single point with band energies (17 atoms, 80 k-points, bands at 4 k-points): 10 s on 16 vCPUs (AMD EPYC).", "Our DFT code, r²SCAN DFPT Γ-point phonons, permittivity and Born charges with their ground state (17 atoms, 72 k-points, further k-points of its own for the field's response): 67 s on 16 vCPUs (AMD EPYC).", "Our DFT code, r²SCAN DFPT Γ-point phonons with their ground state (17 atoms, 280 k-points): 4.5 min on 16 vCPUs (AMD EPYC).", "pydefect, finite-size charge corrections, 37 runs: 2 to 3 s each on 4 vCPUs (AMD EPYC), summing to 87 s.", "Our DFT code, r²SCAN single point, 6 runs (1 k-point): from 55 s (68 atoms) to 3.3 min (69 atoms, spin-polarised, charged cell) on 4 vCPUs (Intel Xeon), summing to 12 min.", "Its runs, timed or not, include those on the perfect crystal, and any on an element, but not those behind its hull of competing phases."]}}